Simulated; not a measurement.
{"material": "amorphous SiO₂/largely crystalline HfO₂ with an oxide layer of 50% Mg and 50% Sr, at 10.9×10¹⁴ cations/cm²", "family": "thinner and thicker dipole layers between amorphous silica and largely crystalline hafnia", "design": {"dopant": "Mg", "codopant": "Sr", "share": 50, "cations": 12}, "added_cations_1e14_per_cm2": {"Mg": 5.44, "Sr": 5.44}, "method": "Learned potentials made this structure. NEP89 quenched the two films, and PET-MAD relaxed them, and then, with every mass set to 25 u, melted the middle of the stack at 5000 K, held it at 3200 K for 4.5 ps, cooled it to 1400 K in 9 ps and then to 100 K, and relaxed it. r²SCAN at 500 eV (PAW, Γ point, dipole correction) then relaxed it for up to 12 steps, towards 0.12 eV/Å. Atoms tagged 0 stayed where the potentials put them, and those tagged 2 moved as one body. The undoped stacks' and crystalline oxides' values were calculated beforehand in the DFT code, with the same PAW files. A threshold shift is the vacuum step of a blank, which is the same stack with a layer of HfO₂, less this stack's. The blank's layer has as many cations as this one. What HSE06 adds to the blank is taken from a blank with eight. No cell was tested for whether bonds still join the silica to the hafnia.", "check_against_measurements": "At this dose the method failed its check. With La, Al and Y, mean shifts from the blank were 0.37 V off, where predicting no shift gives 0.29, though the three came out in the measured order. From the stack with no layer, which wasn't the check's zero, they were 0.20 V off. The measured values were interpolated or scaled from other doses, and the other elements and quantities are unchecked at this one. Measured with Mg alone, in other stacks: −0.2 V (Ritzenthaler et al., ICICDT 2015) and −0.5 V (Sato et al., VLSI Symposium 2008), both at unknown doses. Measured with Sr alone, in other stacks: the most negative of five caps of unknown dose (Kirsch et al., Applied Physics Letters, 2008), whose shifts were 0.25 to 0.6 V in size (Sivasubramani et al., VLSI Symposium 2007).", "limits": "There is no silicon channel, gate metal or fixed charge, and the layer was put at the interface by hand. The potentials have no explicit long-range electrostatics. PET-MAD's energies favour large dipoles more than r²SCAN's do, so it probably exaggerates differences between layers. The slab's free faces can set its gap. The melt's height is fixed by an assumed volume for each oxide, which the added thickness mostly repeats.", "note": "This is one small glass. Its step scatters from glass to glass by 0.6 to 1.2 V, depending on the layer, so only the mean of many is a prediction. A state's shares are as the DFT code divides it among the atoms, and another division would give other shares.", "zero_of_the_shifts": "The blank only adds HfO₂ to HfO₂, which should shift nothing, yet its vacuum step lies 0.41 ± 0.05 V from that of the stack with no layer, for an unknown cause. So the zero of these shifts is unsure by about that much, and those from the blank were mostly more negative than the measured ones.", "threshold_shift_of_all_cells_V": {"mean": -1.234, "standard_error": 0.091, "cells": 128, "mean_from_the_stack_with_no_layer": -0.824}, "r2SCAN": {"vacuum_step_hafnia_less_silica_eV": -1.731, "slab_gap_eV": 3.284, "highest_filled_state_shares": {"O": 0.95, "Si": 0.03, "Hf": 0.0, "Mg": 0.01, "Sr": 0.01}, "lowest_empty_state_shares": {"O": 0.47, "Si": 0.0, "Hf": 0.53, "Mg": 0.0, "Sr": 0.0}, "threshold_shift_V": 0.323, "largest_force_left_eV_per_angstrom": 0.098, "dopants": {"Mg": {"effective_coordination_number": 4.08, "oxygen_bond_angstrom": 2.027, "share_of_its_oxygens_on_Si": 0.6, "share_of_its_oxygens_on_Hf": 0.45}, "Sr": {"effective_coordination_number": 5.92, "oxygen_bond_angstrom": 2.598, "share_of_its_oxygens_on_Si": 0.67, "share_of_its_oxygens_on_Hf": 0.45}}, "Si_O_Si_bridges": 37, "oxygens_on_one_Si": 22, "O_O_bonds": 0}, "structure_from_the_learned_potentials": {"cell_angstrom": [10.5, 10.5, 30.0], "elements": "O O Si O O O O O O O Si O O O Si Si O O Si Si O O Si Si O O Si O Si Si O Si Si Si Si Si O Si Si O Si O Si O O O O O Si O O O O O O Si O O O O O O O Si O O Si O O O O O Hf O O Hf O O O O O Hf Hf Hf O Hf O O O O Hf O O O Hf O O Hf Hf O O O O O O O Hf O O O Hf Hf Hf O O O O O O O O Hf O O O Hf Hf Hf O Hf O Hf O O Hf O O O O Hf Hf Hf O O O Mg Sr O O Mg Mg Sr Mg O O Sr O Sr O O O Mg Sr Sr O O Mg O", "tags": "010111010010110100001001011111000111000000000101000011110111110111111000211212212211112222212211112211211212211121122121221121121222211211221221111111111111111111111111", "positions_angstrom": [[8.918, 8.432, 8.61], [5.31, 9.458, 12.174], [9.775, 1.052, 7.376], [7.428, 0.163, 11.16], [0.936, 10.138, 10.794], [3.089, 0.361, 12.58], [4.837, 8.443, 8.208], [10.068, 6.675, 14.893], [6.283, 1.078, 8.824], [0.777, 1.049, 6.789], [6.92, 9.297, 11.908], [5.702, 6.305, 5.779], [1.769, 7.802, 12.24], [4.775, 6.78, 10.186], [7.134, 6.383, 6.652], [3.924, 0.315, 17.25], [3.78, 4.45, 5.524], [2.109, 9.531, 5.664], [1.842, 8.138, 6.505], [5.511, 2.351, 8.178], [0.23, 9.437, 13.407], [2.535, 3.349, 7.478], [4.111, 5.93, 6.175], [8.101, 4.766, 10.558], [6.579, 3.515, 7.955], [9.933, 8.145, 11.153], [0.551, 1.138, 10.226], [3.967, 5.152, 12.053], [0.666, 8.976, 11.868], [8.727, 7.809, 10.089], [4.159, 5.885, 7.799], [8.142, 3.76, 7.677], [2.794, 3.078, 9.047], [8.084, 3.326, 15.12], [3.495, 2.964, 16.012], [0.25, 5.132, 14.78], [8.94, 2.442, 7.076], [2.239, 0.499, 6.362], [9.228, 8.556, 7.019], [8.087, 7.658, 6.25], [5.133, 6.892, 8.642], [8.111, 5.044, 6.652], [3.501, 2.99, 6.213], [4.367, 2.756, 9.247], [4.866, 2.257, 6.704], [0.052, 1.985, 11.497], [2.849, 6.98, 5.856], [6.56, 5.123, 10.922], [3.508, 9.333, 8.537], [3.264, 0.193, 7.643], [6.653, 6.576, 8.194], [2.259, 8.384, 8.074], [8.828, 6.224, 10.086], [1.115, 4.949, 13.458], [4.161, 4.464, 16.235], [4.163, 10.438, 11.496], [0.204, 7.961, 6.562], [2.261, 4.22, 10.01], [7.369, 2.677, 10.849], [5.582, 6.861, 12.759], [5.088, 1.296, 11.229], [3.63, 2.472, 14.474], [8.663, 4.085, 9.188], [6.571, 1.366, 10.469], [3.647, 9.771, 10.094], [8.957, 4.541, 11.914], [5.271, 5.913, 11.483], [1.957, 1.738, 9.611], [10.138, 0.52, 15.745], [9.102, 10.183, 6.767], [2.8, 1.732, 5.431], [9.939, 0.973, 8.996], [10.367, 7.985, 24.142], [4.916, 10.477, 20.924], [0.103, 0.04, 18.743], [6.867, 2.737, 24.145], [1.597, 5.557, 20.96], [1.62, 4.03, 24.516], [3.367, 1.262, 22.755], [4.99, 5.963, 20.868], [10.366, 9.236, 22.559], [3.367, 2.736, 24.143], [9.082, 9.232, 19.631], [4.588, 8.462, 20.683], [1.428, 7.711, 17.208], [10.284, 6.305, 20.31], [8.617, 1.591, 24.569], [3.367, 6.513, 22.757], [6.868, 6.512, 22.756], [8.616, 9.28, 24.517], [8.618, 5.4, 23.044], [8.554, 7.577, 20.611], [10.368, 6.514, 22.753], [1.616, 1.589, 24.567], [6.976, 8.901, 17.206], [2.79, 7.04, 14.851], [6.175, 8.113, 19.533], [0.153, 1.524, 20.25], [3.367, 7.986, 24.144], [5.117, 1.59, 24.568], [5.195, 9.863, 17.059], [8.53, 5.147, 20.898], [10.367, 1.263, 22.756], [4.477, 1.78, 16.744], [7.896, 2.233, 13.921], [5.118, 6.84, 24.569], [9.059, 1.04, 17.249], [6.866, 9.235, 22.56], [10.366, 3.987, 22.562], [8.833, 8.198, 17.873], [6.949, 6.307, 20.198], [1.732, 9.216, 18.44], [6.868, 7.985, 24.144], [3.151, 8.326, 19.515], [3.308, 0.43, 18.764], [5.113, 4.03, 24.517], [8.614, 4.032, 24.519], [1.676, 0.332, 20.918], [6.867, 1.263, 22.757], [10.234, 5.519, 18.572], [8.62, 6.839, 24.569], [5.117, 0.149, 23.044], [2.032, 2.71, 16.616], [8.926, 0.554, 20.84], [3.367, 3.986, 22.559], [3.432, 1.404, 20.477], [5.992, 5.528, 16.767], [1.616, 0.15, 23.041], [4.62, 2.984, 20.199], [5.117, 5.4, 23.044], [5.116, 9.28, 24.517], [8.616, 0.151, 23.044], [6.867, 3.985, 22.561], [2.64, 5.001, 18.447], [3.208, 4.556, 20.212], [1.615, 9.28, 24.515], [7.815, 10.465, 18.498], [9.934, 2.48, 18.642], [3.367, 9.234, 22.56], [10.367, 2.736, 24.145], [2.828, 6.259, 16.683], [1.616, 5.4, 23.044], [1.616, 6.84, 24.569], [4.607, 6.832, 17.26], [7.691, 10.167, 15.892], [8.825, 2.599, 12.168], [2.98, 3.023, 12.159], [6.995, 7.15, 16.139], [1.026, 5.15, 16.22], [10.12, 6.827, 17.083], [0.896, 3.909, 17.831], [7.101, 2.662, 20.374], [3.547, 6.799, 13.118], [7.958, 2.532, 16.537], [6.744, 5.183, 18.585], [0.696, 5.603, 11.111], [0.388, 8.182, 19.706], [7.729, 6.547, 13.773], [2.6, 10.128, 16.603], [1.916, 2.833, 20.186], [7.687, 9.137, 13.302], [1.106, 7.754, 14.202], [1.688, 0.825, 14.626], [5.863, 0.924, 14.618], [7.318, 8.166, 10.807], [9.543, 4.036, 14.929], [9.036, 10.043, 14.417], [6.967, 4.518, 15.188]]}, "structure_after_r2SCAN": {"cell_angstrom": [10.5, 10.5, 30.0], "elements": "O O Si O O O O O O O Si O O O Si Si O O Si Si O O Si Si O O Si O Si Si O Si Si Si Si Si O Si Si O Si O Si O O O O O Si O O O O O O Si O O O O O O O Si O O Si O O O O O Hf O O Hf O O O O O Hf Hf Hf O Hf O O O O Hf O O O Hf O O Hf Hf O O O O O O O Hf O O O Hf Hf Hf O O O O O O O O Hf O O O Hf Hf Hf O Hf O Hf O O Hf O O O O Hf Hf Hf O O O Mg Sr O O Mg Mg Sr Mg O O Sr O Sr O O O Mg Sr Sr O O Mg O", "tags": "010111010010110100001001011111000111000000000101000011110111110111111000211212212211112222212211112211211212211121122121221121121222211211221221111111111111111111111111", "positions_angstrom": [[8.918, 8.432, 8.61], [5.303, 9.361, 12.131], [9.775, 1.052, 7.376], [7.398, 0.014, 11.031], [0.982, 10.078, 10.702], [3.078, 0.24, 12.53], [4.837, 8.443, 8.208], [10.33, 6.414, 14.594], [6.283, 1.078, 8.824], [0.777, 1.049, 6.789], [6.916, 9.187, 11.845], [5.702, 6.305, 5.779], [1.865, 7.796, 12.184], [4.829, 6.796, 10.197], [7.134, 6.383, 6.652], [4.093, 0.054, 16.872], [3.78, 4.45, 5.524], [2.109, 9.531, 5.664], [1.842, 8.138, 6.505], [5.511, 2.351, 8.178], [0.31, 9.416, 13.357], [2.535, 3.349, 7.478], [4.111, 5.93, 6.175], [8.201, 4.835, 10.525], [6.579, 3.515, 7.955], [9.976, 8.136, 11.171], [0.578, 1.093, 10.201], [4.087, 5.167, 12.017], [0.748, 8.957, 11.834], [8.804, 7.802, 10.082], [4.159, 5.885, 7.799], [8.142, 3.76, 7.677], [2.794, 3.078, 9.047], [8.294, 3.108, 15.015], [3.77, 2.762, 15.817], [0.486, 4.865, 14.545], [8.94, 2.442, 7.076], [2.239, 0.499, 6.362], [9.228, 8.556, 7.019], [8.087, 7.658, 6.25], [5.133, 6.892, 8.642], [8.111, 5.044, 6.652], [3.501, 2.99, 6.213], [4.367, 2.756, 9.247], [4.866, 2.257, 6.704], [0.083, 1.876, 11.507], [2.849, 6.98, 5.856], [6.645, 5.099, 10.824], [3.508, 9.333, 8.537], [3.264, 0.193, 7.643], [6.653, 6.576, 8.194], [2.259, 8.384, 8.074], [8.98, 6.222, 10.036], [1.293, 4.485, 13.232], [4.433, 4.248, 16.042], [4.176, 10.377, 11.468], [0.204, 7.961, 6.562], [2.296, 4.236, 9.997], [7.385, 2.576, 10.886], [5.764, 6.848, 12.696], [5.113, 1.222, 11.239], [3.896, 2.314, 14.275], [8.663, 4.085, 9.188], [6.588, 1.294, 10.455], [3.644, 9.739, 10.082], [9.002, 4.545, 11.898], [5.395, 5.892, 11.443], [1.963, 1.741, 9.597], [10.258, 0.534, 15.554], [9.102, 10.183, 6.767], [2.8, 1.732, 5.431], [9.939, 0.973, 8.996], [10.642, 7.648, 23.766], [5.124, 10.123, 20.545], [0.295, -0.157, 18.419], [7.141, 2.401, 23.768], [1.848, 5.254, 20.606], [1.894, 3.694, 24.14], [3.642, 0.925, 22.378], [5.239, 5.701, 20.513], [10.64, 8.9, 22.182], [3.642, 2.399, 23.766], [9.317, 8.984, 19.344], [4.762, 8.124, 20.294], [1.567, 7.559, 16.816], [10.56, 6.06, 19.974], [8.892, 1.255, 24.192], [3.642, 6.176, 22.38], [7.143, 6.175, 22.38], [8.89, 8.944, 24.14], [8.892, 5.063, 22.667], [8.823, 7.316, 20.307], [10.642, 6.178, 22.376], [1.89, 1.253, 24.19], [7.143, 8.692, 16.986], [2.965, 6.881, 14.635], [6.403, 7.83, 19.157], [0.398, 1.27, 19.994], [3.642, 7.649, 23.767], [5.391, 1.253, 24.192], [5.334, 9.575, 16.62], [8.8, 4.877, 20.532], [10.641, 0.927, 22.38], [4.719, 1.533, 16.503], [8.144, 1.942, 13.86], [5.392, 6.503, 24.192], [9.169, 0.815, 17.069], [7.141, 8.899, 22.184], [10.641, 3.65, 22.186], [9.074, 8.031, 17.559], [7.21, 6.092, 19.914], [1.906, 9.02, 18.106], [7.143, 7.648, 23.767], [3.363, 8.034, 19.081], [3.511, 0.114, 18.4], [5.387, 3.694, 24.141], [8.888, 3.695, 24.142], [1.944, 0.019, 20.545], [7.142, 0.926, 22.38], [10.452, 5.295, 18.233], [8.894, 6.503, 24.192], [5.392, -0.187, 22.667], [2.307, 2.504, 16.428], [9.21, 0.22, 20.545], [3.641, 3.649, 22.182], [3.716, 1.094, 20.106], [6.237, 5.31, 16.515], [1.89, -0.186, 22.665], [4.87, 2.683, 19.768], [5.391, 5.064, 22.668], [5.391, 8.943, 24.14], [8.89, -0.186, 22.667], [7.141, 3.648, 22.184], [2.857, 4.796, 18.155], [3.462, 4.232, 19.858], [1.89, 8.944, 24.138], [7.936, 10.187, 18.328], [10.02, 2.28, 18.518], [3.642, 8.898, 22.183], [10.642, 2.399, 23.768], [3.053, 6.08, 16.428], [1.891, 5.064, 22.668], [1.89, 6.503, 24.192], [4.857, 6.626, 16.965], [7.879, 10.061, 15.768], [8.902, 2.582, 12.091], [3.125, 3.046, 12.091], [7.281, 6.925, 15.939], [1.325, 4.916, 15.94], [10.273, 6.621, 16.775], [1.117, 3.7, 17.548], [7.486, 2.658, 19.666], [3.698, 6.941, 12.91], [8.099, 2.409, 16.478], [6.989, 4.904, 18.332], [0.804, 5.607, 11.111], [0.644, 7.931, 19.373], [7.958, 6.481, 13.596], [2.739, 9.957, 16.204], [2.179, 2.535, 19.856], [7.69, 9.151, 13.242], [1.285, 7.798, 14.261], [1.731, 0.938, 14.418], [5.96, 0.657, 14.334], [7.372, 8.026, 10.806], [9.776, 3.78, 14.846], [9.087, 10.212, 14.18], [7.201, 4.313, 14.934]]}, "run_times": ["melt and quench of 2 cells with the learned potential PET-MAD, 64 runs (168 atoms): 3,238 to 5,884 s each on 4 vCPUs (AMD EPYC, Intel Xeon).", "r²SCAN relaxation, 128 runs (168 atoms): 125 to 979 s each on 16 vCPUs (AMD EPYC, Intel Xeon).", "HSE06 single point, 4 runs (168 atoms): 448 to 914 s each on 16 vCPUs (AMD EPYC, Intel Xeon)."]}